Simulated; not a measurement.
{"formula": "Ba12PdPt5", "space_group": "C2/m", "property": "relaxed structure and formation energy", "method": {"name": "r²SCAN+rVV10", "program": "our DFT code", "known_error": "On layered crystals in our tests, it missed measured formation enthalpies by 0.08 eV per atom and volumes by 1.9% on average. Its competing phases and elements may have used any of our builds. Put on one zero, their energies agreed within 0.13 meV per atom in nine of ten, but about one magnetic run in fifty ended in another state."}, "notes": ["A learned potential took the relaxation's first steps, and DFT finished it. No distortion of lower symmetry was looked for, except any that an order of spins or orbitals brings, so the crystal may be unstable against one.", "The values with spin–orbit coupling rest on a further run, with no atom moved. All the others leave it out. In our tests on six compounds, our DFT code and VASP differed by 0.01 eV per atom on average in the coupling's effect on the formation energy.", "The hull is built from a list of measured and predicted phases of these elements, in the same method. Most of those were relaxed by a learned potential and then loosely by DFT, which in a few left the potential's cell as it was.", "In our tests the cohesive energies of 22 transition metals missed by 0.4 eV per atom on average, and a compound carries its elements' errors in proportion.", "The states at the Fermi level are averaged over about 0.1 eV.", "A label such as Ba1 counts that element's sites, in the structure's order.", "The formation energy is relative to bcc Ba, fcc Pd (ferromagnetic in r²SCAN+rVV10, unlike the real metal; the moments lower that metal by about 10 meV per Pd atom) and fcc Pt.", "Our list of phases has no other structure of this formula, so none was compared."], "structure": {"cell": {"a": 7.877, "b": 13.639, "c": 15.149, "beta": 99.94}, "sites": [["Ba", "4i", 0.1292, 0, 0.3873], ["Ba", "4i", 0.2993, 0, 0.8866], ["Ba", "8j", 0.1295, 0.3334, 0.388], ["Ba", "8j", 0.2062, 0.1685, 0.1133], ["Pd", "2a", 0, 0, 0], ["Pt", "2d", 0, 0.5, 0.5], ["Pt", "4g", 0, 0.3333, 0], ["Pt", "4h", 0, 0.1665, 0.5]], "relaxed_in": "r²SCAN+rVV10", "before_relaxation": {"source": "a calculated one from the Alexandria database", "space_group": "C2/m", "cell": {"a": 8.042, "b": 13.93, "c": 15.098, "beta": 100.19}, "sites": [["Ba", "4i", 0.1288, 0, 0.3866], ["Ba", "4i", 0.2994, 0, 0.8857], ["Ba", "8j", 0.1291, 0.3334, 0.3872], ["Ba", "8j", 0.2067, 0.1687, 0.1143], ["Pd", "2a", 0, 0, 0], ["Pt", "2d", 0, 0.5, 0.5], ["Pt", "4g", 0, 0.3334, 0], ["Pt", "4h", 0, 0.1665, 0.5]]}}, "values": {"formation_energy_eV_per_atom": -0.626, "energy_above_hull_meV_per_atom": 1, "cohesive_energy_eV_per_atom": 4.06, "band_gap_eV": 0.0, "states_at_fermi_level_per_eV_per_atom": 0.47, "unenhanced_sommerfeld_coefficient_mJ_per_K2_per_mol_of_atoms": 1.11, "density_g_per_cm3": 5.66, "volume_Å3_per_atom": 44.53, "magnetic_order": "none", "formation_energy_with_spin_orbit_eV_per_atom": -0.584, "band_gap_with_spin_orbit_eV": 0.0, "states_at_fermi_level_with_spin_orbit_per_eV_per_atom": 0.48, "dimensions_of_bonding": 2, "is_polar": false, "nearest_neighbours_Å": {"Ba–Pt": 3.11, "Ba–Pd": 3.15}, "neighbours": {"Ba1 and Ba3": "3 Pt at 3.11 to 3.12 Å", "Ba2 and Ba4": "2 Pt at 3.11 Å and 1 Pd at 3.15 Å", "Pd": "6 Ba at 3.15 Å [octahedron, angles 86 to 94°]", "Pt1, Pt2 and Pt3": "6 Ba at 3.11 to 3.12 Å [octahedron, angles 86 to 94°]"}, "lowest_mixture_of_other_formulas": [{"formula": "Ba2Pt", "space_group": "R-3m", "share_of_atoms": 0.75, "formation_energy_eV_per_atom": -0.668, "structure_is_from": "Alexandria"}, {"formula": "Ba3Pd2", "space_group": "R-3", "share_of_atoms": 0.139, "formation_energy_eV_per_atom": -0.483, "structure_is_by_analogy": true}, {"formula": "Ba3Pt", "space_group": "R-3", "share_of_atoms": 0.111, "formation_energy_eV_per_atom": -0.534, "structure_is_from": "our own calculations"}], "energy_above_that_mixture_meV_per_atom": 1}, "notes_on_the_results": {"notes": ["The strongest bonds, judged by their lengths, form layers, and the shortest contact between those is Ba–Ba at 4.86 Å.", "The relaxed crystal is itself among the listed phases, one from Alexandria.", "No lower state came from starting with parallel spins."]}, "run_times": {"relaxation_and_ground_state": ["The learned potential PET-MAD, first guess at the structure, which DFT may not use (18 atoms): 13 s on 4 vCPUs (AMD EPYC).", "Our DFT code, r²SCAN+rVV10 single point, 4 runs (18 atoms): from 11 s (50 k-points, light settings) to 37 s (12 k-points, spin-polarised) on 16 vCPUs (AMD EPYC), summing to 1.9 min.", "Our DFT code, r²SCAN+rVV10 relaxation, 2 runs (18 atoms): 34 s (48 k-points, 5 steps) and 48 s (147 k-points, 4 steps) on 16 vCPUs (AMD EPYC).", "Our DFT code, r²SCAN+rVV10 single point with band energies (18 atoms, 60 k-points, bands at 119 k-points): 54 s on 16 vCPUs (AMD EPYC).", "Our DFT code, r²SCAN+rVV10 single point with density of states (18 atoms, 30 k-points, 240-point k-mesh for the density of states): 25 s on 16 vCPUs (AMD EPYC).", "Our DFT code, r²SCAN+rVV10+SOC single point with density of states (18 atoms, 30 k-points, 240-point k-mesh for the density of states): 78 s on 16 vCPUs (AMD EPYC).", "Together these used 95 vCPU-minutes."]}}